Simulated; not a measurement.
{"formula": "Ag2BiAlS4", "space_group": "Pmn2_1", "property": "infrared spectrum", "method": {"name": "r²SCAN, from the harmonic vibrations at Γ and the Born charges", "program": "dft", "known_error": "In our tests of r²SCAN on 200 measured infrared and Raman lines of 41 crystals, half of the frequencies were within 1.6% and nine in ten within 7%, soft ones worst, but no intensity was compared with a measurement."}, "notes": ["By symmetry, the optical modes are 10A2, seen in Raman spectra alone; and 13A1 + 9B1 + 13B2, seen in both Raman and infrared spectra.", "Only a few kinds of bond are examined in naming a mode's motion, so it may also stretch others.", "The lines are at their harmonic, transverse frequencies. Stability away from Γ wasn't calculated. Intensities are areas, averaged over directions and for a mole of the formula as it's written. A relative one has the largest as 100, and is null where symmetry forbids the line. Brackets give the direction of the field that is absorbed. Only the main shares of the kinetic energy are given.", "r²SCAN can greatly overstate the polar distortion of a salt of Pb or Bi, and the frequencies and the static permittivity may then be well off.", "The values leave out spin–orbit coupling.", "The remaining notes are on the crystal's structure and ground state.", "r²SCAN puts Cu's and Ag's filled d levels too high, so such a compound's gap is typically 0.6 to 1.1 eV too narrow, and can close.", "With spin–orbit coupling a gap in r²SCAN is usually too narrow, so it needn't be nearer the real one than the gap without."], "values": {"infrared_active_lines": 35, "strongest_line_cm-1": 437, "its_intensity_km_per_mol": 1076, "total_intensity_km_per_mol": 3335, "highest_polar_longitudinal_frequency_cm-1": 482, "lines": [{"frequency_cm-1": 32, "symmetry": "A2", "relative_intensity": null, "raman_active": true, "kinetic_energy": "Ag 85%"}, {"frequency_cm-1": 38, "symmetry": "A1 (∥ c)", "relative_intensity": 0, "raman_active": true, "kinetic_energy": "Bi 45%, Ag 44%"}, {"frequency_cm-1": 41, "symmetry": "A1 (∥ c)", "relative_intensity": 0, "raman_active": true, "kinetic_energy": "Ag 53%, Bi 35%"}, {"frequency_cm-1": 41, "symmetry": "B2 (∥ b)", "relative_intensity": 0, "raman_active": true, "kinetic_energy": "Bi 55%, Ag 31%"}, {"frequency_cm-1": 42, "symmetry": "A2", "relative_intensity": null, "raman_active": true, "kinetic_energy": "Ag 79%"}, {"frequency_cm-1": 44, "symmetry": "B1 (∥ a)", "relative_intensity": 0, "raman_active": true, "kinetic_energy": "Ag 54%, Bi 33%"}, {"frequency_cm-1": 45, "symmetry": "A2", "relative_intensity": null, "raman_active": true, "kinetic_energy": "Bi 57%, S 20%, Ag 20%"}, {"frequency_cm-1": 45, "symmetry": "B1 (∥ a)", "relative_intensity": 0, "raman_active": true, "kinetic_energy": "Ag 91%"}, {"frequency_cm-1": 56, "symmetry": "B2 (∥ b)", "relative_intensity": 0, "raman_active": true, "kinetic_energy": "Ag 66%, Bi 24%"}, {"frequency_cm-1": 58, "symmetry": "B2 (∥ b)", "relative_intensity": 0, "raman_active": true, "kinetic_energy": "Ag 46%, Bi 41%"}, {"frequency_cm-1": 60, "symmetry": "A2", "relative_intensity": null, "raman_active": true, "kinetic_energy": "Ag 87%"}, {"frequency_cm-1": 63, "symmetry": "B1 (∥ a)", "relative_intensity": 0, "raman_active": true, "kinetic_energy": "Ag 88%"}, {"frequency_cm-1": 64, "symmetry": "A1 (∥ c)", "relative_intensity": 0, "raman_active": true, "kinetic_energy": "Ag 44%, Bi 40%"}, {"frequency_cm-1": 77, "symmetry": "A1 (∥ c)", "relative_intensity": 0, "raman_active": true, "kinetic_energy": "Ag 79%, Bi 15%"}, {"frequency_cm-1": 89, "symmetry": "B2 (∥ b)", "relative_intensity": 0, "raman_active": true, "kinetic_energy": "Ag 83%"}, {"frequency_cm-1": 130, "symmetry": "B2 (∥ b)", "relative_intensity": 7, "raman_active": true, "kinetic_energy": "S 55%, Ag 20%, Al 18%", "motion": "shifts AlS₄ groups"}, {"frequency_cm-1": 133, "symmetry": "A2", "relative_intensity": null, "raman_active": true, "kinetic_energy": "S 68%, Bi 24%", "motion": "shifts AlS₄ groups"}, {"frequency_cm-1": 136, "symmetry": "B1 (∥ a)", "relative_intensity": 69, "raman_active": true, "kinetic_energy": "S 71%, Bi 24%", "motion": "stretches Bi–S"}, {"frequency_cm-1": 141, "symmetry": "A1 (∥ c)", "relative_intensity": 0, "raman_active": true, "kinetic_energy": "S 58%, Al 21%, Ag 20%", "motion": "shifts AlS₄ groups"}, {"frequency_cm-1": 152, "symmetry": "A1 (∥ c)", "relative_intensity": 8, "raman_active": true, "kinetic_energy": "S 53%, Al 23%", "motion": "shifts AlS₄ groups"}, {"frequency_cm-1": 169, "symmetry": "B2 (∥ b)", "relative_intensity": 0, "raman_active": true, "kinetic_energy": "S 55%, Al 29%", "motion": "shifts AlS₄ groups"}, {"frequency_cm-1": 174, "symmetry": "A2", "relative_intensity": null, "raman_active": true, "kinetic_energy": "S 81%, Al 16%", "motion": "turns AlS₄ groups"}, {"frequency_cm-1": 182, "symmetry": "B1 (∥ a)", "relative_intensity": 0, "raman_active": true, "kinetic_energy": "S 70%", "motion": "stretches Ag–S"}, {"frequency_cm-1": 199, "symmetry": "A2", "relative_intensity": null, "raman_active": true, "kinetic_energy": "S 89%", "motion": "bends AlS₄ groups"}, {"frequency_cm-1": 211, "symmetry": "B1 (∥ a)", "relative_intensity": 0, "raman_active": true, "kinetic_energy": "S 92%", "motion": "turns AlS₄ groups"}, {"frequency_cm-1": 214, "symmetry": "A2", "relative_intensity": null, "raman_active": true, "kinetic_energy": "S 88%", "motion": "turns AlS₄ groups"}, {"frequency_cm-1": 220, "symmetry": "B1 (∥ a)", "relative_intensity": 0, "raman_active": true, "kinetic_energy": "S 90%", "motion": "stretches Ag–S"}, {"frequency_cm-1": 226, "symmetry": "A1 (∥ c)", "relative_intensity": 3, "raman_active": true, "kinetic_energy": "S 88%", "motion": "bends AlS₄ groups"}, {"frequency_cm-1": 229, "symmetry": "A1 (∥ c)", "relative_intensity": 6, "raman_active": true, "kinetic_energy": "S 83%", "motion": "bends AlS₄ groups"}, {"frequency_cm-1": 229, "symmetry": "B2 (∥ b)", "relative_intensity": 3, "raman_active": true, "kinetic_energy": "S 88%", "motion": "bends AlS₄ groups"}, {"frequency_cm-1": 235, "symmetry": "B2 (∥ b)", "relative_intensity": 0, "raman_active": true, "kinetic_energy": "S 86%", "motion": "stretches Ag–S"}, {"frequency_cm-1": 235, "symmetry": "B1 (∥ a)", "relative_intensity": 0, "raman_active": true, "kinetic_energy": "S 90%", "motion": "bends AlS₄ groups"}, {"frequency_cm-1": 244, "symmetry": "A2", "relative_intensity": null, "raman_active": true, "kinetic_energy": "S 87%", "motion": "bends AlS₄ groups"}, {"frequency_cm-1": 251, "symmetry": "A1 (∥ c)", "relative_intensity": 16, "raman_active": true, "kinetic_energy": "S 86%", "motion": "stretches Bi–S"}, {"frequency_cm-1": 259, "symmetry": "B2 (∥ b)", "relative_intensity": 0, "raman_active": true, "kinetic_energy": "S 87%", "motion": "bends AlS₄ groups"}, {"frequency_cm-1": 275, "symmetry": "B2 (∥ b)", "relative_intensity": 11, "raman_active": true, "kinetic_energy": "S 91%", "motion": "bends AlS₄ groups"}, {"frequency_cm-1": 276, "symmetry": "A1 (∥ c)", "relative_intensity": 5, "raman_active": true, "kinetic_energy": "S 91%", "motion": "bends AlS₄ groups"}, {"frequency_cm-1": 347, "symmetry": "B2 (∥ b)", "relative_intensity": 3, "raman_active": true, "kinetic_energy": "S 94%", "motion": "stretches Al–S"}, {"frequency_cm-1": 351, "symmetry": "A1 (∥ c)", "relative_intensity": 2, "raman_active": true, "kinetic_energy": "S 91%", "motion": "stretches Al–S"}, {"frequency_cm-1": 400, "symmetry": "A1 (∥ c)", "relative_intensity": 44, "raman_active": true, "kinetic_energy": "S 50%, Al 50%", "motion": "stretches Al–S antisymmetrically"}, {"frequency_cm-1": 405, "symmetry": "B2 (∥ b)", "relative_intensity": 1, "raman_active": true, "kinetic_energy": "Al 55%, S 45%", "motion": "stretches Al–S antisymmetrically"}, {"frequency_cm-1": 436, "symmetry": "A1 (∥ c)", "relative_intensity": 0, "raman_active": true, "kinetic_energy": "Al 58%, S 42%", "motion": "stretches Al–S antisymmetrically"}, {"frequency_cm-1": 437, "symmetry": "B1 (∥ a)", "relative_intensity": 100, "raman_active": true, "kinetic_energy": "Al 62%, S 38%", "motion": "stretches Al–S antisymmetrically"}, {"frequency_cm-1": 447, "symmetry": "A2", "relative_intensity": null, "raman_active": true, "kinetic_energy": "Al 62%, S 37%", "motion": "stretches Al–S antisymmetrically"}, {"frequency_cm-1": 458, "symmetry": "B2 (∥ b)", "relative_intensity": 28, "raman_active": true, "kinetic_energy": "Al 56%, S 44%", "motion": "stretches Al–S antisymmetrically"}]}, "structure": {"cell": {"a": 8.925, "b": 6.715, "c": 6.375}, "sites": [["Ag", "4b", 0.2522, 0.1902, 0], ["Bi", "2a", 0, 0.2893, 0.4774], ["Al", "2a", 0, 0.6643, 0.9981], ["S", "2a", 0, 0.3439, 0.8862], ["S", "2a", 0, 0.6601, 0.3584], ["S", "4b", 0.2065, 0.8218, 0.8936]], "relaxed_in": "r²SCAN", "starting_structure": "a calculated one from the Alexandria database"}, "ground_state": {"method": "r²SCAN", "program": "dft", "energy_above_hull_meV_per_atom": 56, "magnetic_order": "none"}, "notes_on_the_results": {"notes": ["The Born charges, as means over directions and each element's atoms, are 0.98 for Ag, 3.71 for Bi, 2.84 for Al and −2.13 for S. A line's dipole needn't follow from the mean Born charges, since their principal values run from 2.45 to 5.41 for Bi, from 2.14 to 3.61 for Al and from −4.34 to −1.05 for S."]}, "run_times": {"this_property": ["r²SCAN DFPT Γ-point phonons, permittivity and Born charges with their ground state (16 atoms, 36 k-points, 245-point k-mesh for the density and further k-points of its own for the field's response): 6.2 min on 16 vCPUs (Intel Xeon)."]}}